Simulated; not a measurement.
{"formula": "InAs", "space_group": "F-43m", "property": "the band gap as a Kohn–Sham gap plus an explicit derivative discontinuity", "method": {"name": "the GLLB-SC potential, starting from the crystal as relaxed in r²SCAN+rVV10", "program": "GPAW 26.7.0", "run_in": "GLLB-SC", "in_general": "Kuisma and colleagues' potential (2010) models exact exchange, and jumps when an electron is added. It runs self-consistently on the ground state's structure, in any antiferromagnetic order, without spin–orbit coupling. Against measured gaps (Tran and Blaha's list, 2017), at measured cells, ours err by 0.35 eV without bias for 29 common s–p semiconductors. They average 0.8 eV too high for 19 wide-gap insulators, and 0.9 too low for four copper(I) compounds. GPAW gives the levels and the discontinuity, and our own scripts find the band edges. Any check in JDFTx uses pseudopotentials from an atomic solver of our own, since it can't read GPAW's files."}, "values": {"band_gap_in_GLLB-SC_in_eV": 0, "excess_of_the_least_direct_gap_over_the_band_gap_in_GLLB-SC_in_eV": null}, "structure": {"cell": {"a": 6.083}, "sites": [["In", "4a", 0, 0, 0], ["As", "4c", 0.25, 0.25, 0.25]], "relaxed_in": "r²SCAN+rVV10", "starting_structure": "a measured one from the Crystallography Open Database"}, "notes_on_the_results": {"notes": ["Band gap in GLLB-SC, by GPAW, on the structure that r²SCAN+rVV10 gave: none, or under 0.05 eV, as the valence and conduction bands touch or nearly do. Both edges are at Γ. The bands cross or nearly do, for instance at Γ.", "The Kohn–Sham levels lie 0.00 eV apart, and the derivative discontinuity raises the empty ones by 0.00 eV.", "Band gap in r²SCAN+rVV10 itself, by our DFT code in the ground state: 0.13 eV, direct, at Γ."]}, "run_times": {"this_calculation": ["GPAW, GLLB-SC ground state and band-edge search (2 atoms, 7×7×7 k-mesh): 45 s on 16 vCPUs (Intel Xeon)."]}}